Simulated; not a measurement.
{"formula": "Pt3Al2", "space_group": "I4/mmm", "property": "orbital make-up of the electronic states", "method": {"name": "r²SCAN, with Löwdin's projections of the states", "program": "our DFT code", "known_error": "In our tests on 61 crystals, our DFT code and VASP agreed within 0.05 eV on a centre and 1 point on a share nine times in ten, but another choice of orbitals often changes a share by 10 to 60% of itself, and typically moves a centre by 0.1 eV, or by 0.3 for an early metal's d and 0.7 for a metal's p."}, "notes": ["Our DFT code projects the states on free atoms' orbitals, made orthogonal by Löwdin's method, and our own script averages over energy, so counts and shares are approximate.", "A shell's centre is the mean energy of the middle 80% of its filled states, over all its element's atoms, and its marks are the means around their 10% and 90% points. Its count includes its share of the bonds, so a formally empty shell has one too.", "Energies are from the Fermi level, and states are counted down to −12 eV, or −17 for Al 3p. A shell may have gaps between its marks, so its centre is a mean and needn't be a level. Weight in a distant band can pull a mark far out, and the centre too.", "Densities of states are of both spins, and are converged to about 5%, except beside narrow peaks and in dips. Those at the Fermi level are averaged over about 0.1 eV, so beside a steep edge they take in its tail.", "The rest of the states lies in shells that aren't named, such as most elements' outer s, or in no orbital, as between the atoms. Most metals' empty p shells aren't projected on, so their neighbours' counts and shares take in part of that weight.", "These states are calculated without spin–orbit coupling, which would split Pt 5d."], "caution": "The crystal's structure or ground state is in some doubt; see the notes after the results.", "values": {"filled_shells": {"Pt 5d": {"electrons_per_atom": 9.1, "centre_eV": -3.86, "lower_mark_eV": -6.3, "upper_mark_eV": -1.5}, "Al 3p": {"electrons_per_atom": 2.2, "centre_eV": -5.17, "lower_mark_eV": -8.8, "upper_mark_eV": -1.2}}, "states_at_the_fermi_level_per_eV_per_atom": 0.32, "mean_states_per_eV_per_atom_in_ranges_from_the_fermi_level": {"−1.5 to 0 eV": 0.46, "−0.3 to 0 eV": 0.37, "0 to 0.3 eV": 0.29, "0 to 1.5 eV": 0.28}, "shares_at_the_fermi_level_percent": {"Pt 5d": 53, "Al 3p": 26, "the rest": 21}, "states_at_the_fermi_level_per_eV_per_atom_of_its_element": {"Pt 5d": 0.28, "Al 3p": 0.21}}, "structure": {"cell": {"a": 3.062, "c": 15.572}, "sites": [["Pt", "2a", 0, 0, 0], ["Pt", "4e", 0, 0, 0.1857], ["Al", "4e", 0, 0, 0.3986]], "relaxed_in": "r²SCAN", "starting_structure": "a calculated one from the Alexandria database"}, "ground_state": {"method": "r²SCAN", "program": "our DFT code", "energy_above_hull_meV_per_atom": 76, "magnetic_order": "none"}, "notes_on_the_results": {"notes": ["Within 1.5 eV of the Fermi level the density of states, per eV and atom and averaged over about 0.1 eV, is highest (0.58) at −0.90 eV. Within 1.5 eV of the Fermi level it is lowest (0.26) at +1.10 eV.", "The remaining notes are on the crystal's structure and ground state.", "Started from a learned potential's guess instead, DFT relaxes the crystal into another form, with space group I4/mmm and 14.53 Å³ per atom, which is 14 meV per atom lower.", "Another structure of this formula, one built by analogy with a form of Pt₃In₂, in space group P6_3/mmc, lies 13 meV per atom below the crystal."]}, "run_times": {"this_property": ["Our DFT code, r²SCAN single point with density of states (5 atoms, 12×12×12 k-mesh, 22×22×22 k-mesh for the density of states): 14 s on 16 vCPUs (AMD EPYC)."]}}